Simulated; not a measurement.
{"formula": "Ag2AuIn", "space_group": "I-4m2", "property": "electric field gradients and quadrupole couplings", "method": {"name": "r²SCAN", "program": "dft", "known_error": "These runs use's own PAW data, which differ from the ground state's."}, "notes": ["The gradients are for atoms at rest. Vzz is the tensor's principal value of largest size. A coupling is the size of eQVzz/h, for the isotope's tabulated quadrupole moment Q (Stone, IAEA, INDC(NDS)-0833, 2021). A site's number counts its element's sites in the structure's order.", "Spin–orbit coupling is left out, which can move the gradients at and beside Au and In. In our tests it moved some heavy elements' by next to nothing, and Bi's in Bi₂Se₃ by over half."], "caution": "Some of these results are doubtful; see the notes after them.", "structure": {"cell": {"a": 4.292, "c": 7.965}, "sites": [["Ag", "2a", 0, 0, 0], ["Ag", "2c", 0, 0.5, 0.25], ["Au", "2b", 0, 0, 0.5], ["In", "2d", 0, 0.5, 0.75]], "relaxed_in": "r²SCAN", "starting_structure": "a calculated one from the Alexandria database"}, "values": {"sites": {"Ag1": {"Vzz_1e21_V_per_m2": 3.4, "asymmetry": 0.0}, "Ag2": {"Vzz_1e21_V_per_m2": -1.64, "asymmetry": 0.0}, "Au": {"Vzz_1e21_V_per_m2": 1.79, "asymmetry": 0.0, "Vzz_axis": "along c", "isotope": "197Au", "quadrupole_coupling_size_MHz": 23.7, "highest_NQR_line_MHz": 11.9}, "In": {"Vzz_1e21_V_per_m2": null}}}, "ground_state": {"method": "r²SCAN", "program": "dft", "energy_above_hull_meV_per_atom": 28, "magnetic_order": "none"}, "notes_on_the_results": {"notes": ["In 10²¹ V/m², Vzz comes out as +0.15 (asymmetry 0.00) at In. That isn't given as a value, since it changes much with the k-points.", "At Au, a coarser mesh of k-points changes the gradient by 7%.", "By Löwdin's projections in the DFT code, Au's d orbitals hold 9.72 electrons, and dxy + dx²−y² − (dxz + dyz)/2 − dz² is +0.02, with z along the axis of Vzz. These counts move charge from anions to cations, so they compare only between sites with like neighbours, and to about 0.03 electron. A positive imbalance makes Vzz more positive, but uneven p orbitals, which aren't counted, often outweigh it.", "The gradient at Au is less sure than the known error says. Those of linear gold(I) were 11 to 38% too small, and those of square-planar gold(III) up to 1.9 mm/s off, most of all where the measured one is near zero.", "At Ag1 and Ag2, a coarser mesh of k-points may change the gradient by up to a quarter, or by 0.04 × 10²¹ V/m² where it is small."]}, "run_times": {"this_property": ["r²SCAN single point with electric field gradients (4 atoms, 16,000 k-points): 2.2 min on 4 vCPUs (Intel Xeon).", "r²SCAN single point with electric field gradients on a coarser k-mesh as a check (4 atoms, 5,488 k-points): 46 s on 4 vCPUs (Intel Xeon).", "r²SCAN single point (4 atoms, 15×15×15 k-mesh): 59 s on 4 vCPUs (Intel Xeon).", "Together these used 16 vCPU-minutes."]}}